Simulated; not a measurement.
{"step": "Ti(CH3)I3* + H* → TiI3* + CH4*", "face": "Al₃Ti(110)", "about": "Part of a network of reactions for the thermal atomic layer deposition of Al3Ti on itself. The slab was cut from the crystal at rev-vdW-DF2's lattice (a = 3.833, c = 8.610 Å), and is 8.1 Å thick, with its lowest 57% of atoms held and Al outermost. In rev-vdW-DF2 it had the lowest surface energy of 23 endings of 9 low-index faces that aren't polar, each in its smallest cell, at chemical potentials midway between those of the film's equilibria with its two neighbouring solids. In rev-vdW-DF2's tests of this slab with Cl, CO and an adatom, a finer k-mesh than the energies' moved an energy of adsorption by up to 0.03 eV (1.9%), a wider cell (where the site was the same) by 0.007 eV (0.5%), and more held layers by 0.07 eV (4.5%), where the percentages are of those energies' mean size.", "method": "Plane-wave PAW DFT in our DFT code. rev-vdW-DF2 made the structures and vibrations, from starts that learned potentials proposed, and r²SCAN+rVV10, optB88-vdW and RPBE are single points on those structures. optB88-vdW is close kin to rev-vdW-DF2, so their agreement shows little, and RPBE has no dispersion, so it binds large fragments too weakly. A star marks what is adsorbed. Each fragment is alone in its cell on a clean face, where a film that grows is crowded and rough. Energies are electronic, with no zero-point energy unless they say so. The slab is Al66Ti18, with its lowest 48 atoms held, in a cell of 1.40 nm² by 27.5 Å, with a dipole correction. Its k-mesh is 2×2 shifted for structures and 3×3 shifted for energies, which are extrapolated from a Gaussian smearing of 0.2 eV. Each energy had a search for lower electronic states. rev-vdW-DF2's also tested for a magnet, and the other methods have spin only where it found one. Wavenumbers are with the slab held still, so by the reduced mass the stretch of a bond to one of its atoms is too low, by up to about half where that atom is much the lighter. Reactants and products are each at their lowest found, and apart, from runs that aren't among those timed here. Atoms count as bonded within 1.22 times the sum of their covalent radii plus 0.1 Å, and hollows of different stacking aren't told apart.", "search": "The learned potential PET-MAD began 18 scans and 40 guesses with the bonds half made, and refined the lowest, which it also tried at 24 other places. Another learned potential climbed from 32 copies of the lowest tops. DFT tried 2 of the lowest paths, and a lower one may exist. Moves between sites and conformers are taken to be faster than the step. One calculator jumped between all these structures, which is the likely cause of any warning on its trajectory's energy.", "known_errors": ["Against 15 barriers of small molecules on Ru, Rh, Ir and NiAl, derived from measurements (three are those of functionals that match molecular beams, one of them RPBE), the mean absolute error was 0.41 eV (46% of the mean size) in rev-vdW-DF2, 0.50 (55%) in r²SCAN+rVV10, 0.35 (39%) in optB88-vdW and 0.16 (18%) in RPBE. On average rev-vdW-DF2 put the 7 from the gas 0.56 eV (77%) too low, the 5 splittings on the surface 0.29 eV (31%) too low and the 3 recombinations 0.28 eV (22%) too high. In rev-vdW-DF2, 29 differences between them of over 0.2 eV (0.87 on average) were 58% off, and 86% had the right sign. So rev-vdW-DF2 missed our pass mark (0.2 eV and 25%, with differences under 50% off and 85% right in sign). RPBE met it. Trends between faces are barely tested. No measured case had a halogen, a precursor or a large ligand, or was on Mo or a silicide.", "In all 26 whole reactions that were checked against tabulated enthalpies (of metal halides, carbonyls and RuO₄), all four methods put the way from the gaseous precursor to the film too far uphill, by a mean 1.6 to 1.9 eV a molecule (47% to 57% of the mean size). Their spread doesn't show this error, and how it's shared among the steps is unknown.", "A random 162 steps were searched again on PET-MAD alone, about three times as hard and from another seed. In rev-vdW-DF2 its top was over 0.1 eV lower (about 14% of a typical barrier) in 24, and that much higher in 11. Only 10 of the lower ones were converged saddles that lead to the products, and those were at most 0.5 eV lower.", "As a test of the program alone, VASP made r²SCAN+rVV10 single points on the same structures for 1099 steps of smaller fragments without spin. Its barriers differed from our DFT code's by a mean 0.004 eV (0.6% of their mean size), and by at most 0.03."], "outcome": "The top is a saddle that was converged on DFT's forces, with a negative curvature along its mode. DFT relaxations from its two sides gave the structures before and after it. Those could stop at 0.05 eV/Å, so either may be a shelf and no true minimum.", "reaction_energy_eV": {"rev-vdW-DF2": -0.4, "r²SCAN+rVV10": -0.36, "optB88-vdW": -0.41, "RPBE": -0.84, "range": "0.48 eV, 96% of their mean size (0.05 eV without RPBE)", "signs": "agree"}, "in_rev-vdW-DF2": {"apart": {"Ti(CH3)I3*": "Ti to 4 Al and 1 Ti; C to 1 Al; I to 1 Al (×3)", "H*": "H to 2 Al and 1 Ti", "TiI3*": "Ti to 4 Al and 1 Ti; I to 1 Al (×2); I to 2 Al", "CH4*": "no bond to the slab"}, "along_the_path": {"before": {"eV_against_the_top_on_the_structures_mesh": -0.33, "parting_Ti1–C2_Å": 2.17, "forming_C2–H9_Å": 2.29, "bonded": "Ti to 5 Al; I to 1 Al; I to 2 Al and 1 Ti; I to 2 Al; H to 1 Al"}, "top": {"eV_against_the_top_on_the_structures_mesh": 0.0, "parting_Ti1–C2_Å": 2.33, "forming_C2–H9_Å": 1.56, "bonded": "Ti to 5 Al; I to 1 Al; I to 2 Al (×2); H to 1 Al"}, "after": {"eV_against_the_top_on_the_structures_mesh": -0.8, "parting_Ti1–C2_Å": 3.41, "forming_C2–H9_Å": 1.1, "bonded": "Ti to 5 Al; I to 1 Al (×2); I to 2 Al and 1 Ti"}}, "at_the_top": {"bonds_to_the_slab_Å": {"Ti1–Al(s)": [2.66, 2.73, 2.94, 3.0, 3.0], "I6–Al(s)": [2.73], "I7–Al(s)": [2.86, 2.88], "I8–Al(s)": [2.87, 2.88], "H9–Al(s)": [1.94]}, "own_bonds_Å": {"Ti1–C2": 2.33, "C2–H3": 1.1, "C2–H4": 1.1, "C2–H5": 1.1, "Ti1–I6": 3.04, "Ti1–I7": 2.96, "Ti1–I8": 3.06, "Ti1–H9": 1.78}, "bader_charge_e": -1.45, "bader_charges_e": {"Ti1": 1.19, "C2": -0.31, "H3": 0.01, "H4": 0.01, "H5": 0.01, "I6": -0.66, "I7": -0.63, "I8": -0.62, "H9": -0.44}, "work_function_eV": {"clean": 4.3, "with_it": 4.42}, "largest_move_of_a_slab_atom_Å": 0.17, "wavenumbers_cm-1": "931i 23 29 38 49 61 67 82 93 99 131 142 165 203 207 218 373 464 758 860 1150 1395 1406 1578 2923 3011 3037"}}, "doubts": ["Some of these results are doubtful; see the notes after them."], "notes_on_the_results": {"doubts": ["Ti(CH3)I3* has a moment in r²SCAN+rVV10 that differs from rev-vdW-DF2's by over 2 μB, so that energy may include the slab's own magnetism."]}, "run_times": ["a search for a fragment's poses with the learned potential PET-MAD (92 atoms): 506 s on 16 vCPUs (AMD EPYC).", "a search for a step's saddles with the learned potential PET-MAD (93 atoms): 1,846 s on 16 vCPUs (AMD EPYC).", "rev-vdW-DF2 search for a saddle and its ends in our DFT code, with the learned potential PET-MAD choosing the steps, 2 runs (93 atoms): 574 to 3,538 s each on 16 vCPUs (AMD EPYC).", "rev-vdW-DF2 relaxation of a slab in our DFT code (84 atoms): 22 s on 16 vCPUs (AMD EPYC).", "rev-vdW-DF2 single point on a slab in our DFT code, with a search for lower electronic states, 3 runs (84 to 93 atoms): 15 to 284 s each on 16 vCPUs (AMD EPYC).", "r²SCAN+rVV10 single point on a slab in our DFT code, with a search for lower electronic states, 2 runs (84 to 93 atoms): 85 to 184 s each on 16 vCPUs (AMD EPYC).", "optB88-vdW single point on a slab in our DFT code, with a search for lower electronic states, 2 runs (84 to 93 atoms): 29 to 46 s each on 16 vCPUs (AMD EPYC).", "RPBE single point on a slab in our DFT code, with a search for lower electronic states, 2 runs (84 to 93 atoms): 21 to 52 s each on 16 vCPUs (AMD EPYC, Intel Xeon).", "searches for saddles and their ends with a learned potential, and not DFT (93 atoms): 6 s on one shared H100.", "rev-vdW-DF2 force constants of an adsorbate by finite differences in our DFT code, 2 runs (93 atoms): 875 to 930 s each on 16 vCPUs (Intel Xeon)."]}